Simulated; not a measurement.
{"formula": "TaRuSb", "space_group": "F-43m", "property": "point defect", "of": {"defect": "C on Sb's site"}, "method": {"name": "r²SCAN supercell at one k-point, searched from several starting structures in PBEsol, corrected for its size, and set against HSE06's band edges", "program": "VASP 6.6.1, with our DFT code for the band edges and the permittivity, and pydefect 0.10.1 for the correction", "known_error": "Twenty-four acceptors' levels were 0.26 eV from measured ones on average, and mostly too deep; formation energies were 0.5 eV off for Schottky and Frenkel pairs, nearly all in halides, and a like calculation of neutral oxygen vacancies was 0.8 eV off."}, "caution": "Some of these results are doubtful; see the notes after them.", "values": {"host_band_gap_eV": 1.29, "stable_charges": [3, 1, 0, -1], "transition_levels": [{"charges": "+3/+1", "above_valence_band_eV": 0.33, "below_conduction_band_eV": 0.96}, {"charges": "+1/0", "above_valence_band_eV": 0.46, "below_conduction_band_eV": 0.83}, {"charges": "0/-1", "above_valence_band_eV": 0.58, "below_conduction_band_eV": 0.72}], "formation_energy_with_fermi_level_at_valence_band_top_eV": {"+3": 4.94, "+2": 5.56, "+1": 5.6, "0": 6.06, "-1": 6.64}, "formation_energy_with_fermi_level_in_mid_gap_eV": 5.99, "growth_for_these_energies": {"favours_the_defect": "most", "chemical_potentials_from_elements_at_0_K_eV": {"C": -0.49, "Sb": -0.38}, "in_equilibrium_with": ["solid RuSb₂ from the Materials Project", "solid Ta₂Ru₆C (structure by analogy)", "solid Ta₃RuC₃ from our own calculations"]}, "unpaired_electrons": {"+3": 0, "+1": 0, "0": 1, "-1": 0}, "capture_of_a_carrier": {"charge_before": 0, "captures": "electron", "zero_phonon_line_eV": 0.72, "relaxation_energy_eV": 0.25, "mean_phonon_energy_meV": 23, "huang_rhys_factor": 10.6, "classical_barrier_to_nonradiative_capture_eV": 0.22, "emission_peak_if_radiative_eV": 0.47, "emission_width_at_300_K_eV": 0.27}}, "structure": {"cell": {"a": 6.153}, "sites": [["Ta", "4a", 0, 0, 0], ["Ru", "4c", 0.25, 0.25, 0.25], ["Sb", "4b", 0.5, 0.5, 0.5]], "relaxed_in": "r²SCAN", "starting_structure": "a calculated one from the Materials Project"}, "ground_state": {"method": "r²SCAN", "program": "our DFT code", "energy_above_hull_meV_per_atom": 0, "magnetic_order": "none"}, "notes_on_the_results": {"notes": ["Charges from +3 to −1 were calculated, in a supercell of 48 atoms whose images lie 10.7 Å apart. There, at one mean-value k-point, away from Γ, VASP relaxed 15 defect structures with PBEsol, and then, with r²SCAN, the best at each charge that the defect held. A relaxation stops, often at its first step in the second functional, once it is predicted to gain under 4 meV more in the first or 8 meV in the second, and that gain is counted. One that runs out of steps may have up to 50 meV left. The size correction (after Kumagai and Oba) uses a static permittivity of 30.", "Aligned by the mean electrostatic potential, HSE06's valence-band top lies 0.28 eV below r²SCAN's, and its conduction-band bottom 0.16 eV above r²SCAN's, whose gap is 0.86 eV with the supercell's settings. These values leave out spin–orbit coupling, which narrows the ground state's gap by 0.03 eV. Unless it is said below, a deep level stays put while those edges move, so its depth changes by that edge's shift.", "The level (+3/+1) takes more than one electron at once (negative U), and there the charge +2 lies 0.30 eV higher.", "At a charge of −1, it has 4 Ru at 2.53 to 2.58 Å and 6 Ta at 2.95 to 2.99 Å, where Sb had 4 Ru at 2.66 Å and 6 Ta at 3.08 Å. At a charge of 0, with one unpaired electron and 70% of the atoms' spin on four Ta and two Ru, it has 3 Ru at 2.31 to 2.36 Å and 3 Ta at 2.61 to 2.65 Å, where Sb had 4 Ru at 2.66 Å and 6 Ta at 3.08 Å (of which 3 Ta are now 3.52 to 3.56 Å away and 1 Ru is now 3.47 Å away), and lies 0.8 Å off the site. At a charge of +1, it has 3 Ru at 2.28 to 2.33 Å and 3 Ta at 2.58 to 2.66 Å, where Sb had 4 Ru at 2.66 Å and 6 Ta at 3.08 Å (of which 3 Ta are now 3.57 to 3.66 Å away and 1 Ru is now 3.47 Å away), and lies 0.8 Å off the site. At a charge of +3, it has 3 Ru at 2.01 to 2.14 Å and 3 Ta at 2.36 to 3.11 Å, where Sb had 4 Ru at 2.66 Å and 6 Ta at 3.08 Å (of which 3 Ta are now 3.37 to 3.88 Å away and 1 Ru is now 3.27 Å away), and lies 0.8 Å off the site, and one Ru atom has moved 1.1 Å towards the defect's site.", "At a charge of 0 the defect can capture an electron from the conduction-band bottom, which frees 0.72 eV. The atoms then move, by 4.1 amu^½ Å in mass-weighted distance, and give 0.25 eV to phonons, so the emission peaks at 0.47 eV. Of that relaxation, 0.04 eV is the correction for the cell's size, mostly for the ions' polarisation beyond it. The motion and its forces are only those within the cell. By the forces that set off that motion, the phonons' mean energy is 23 meV, and so the Huang–Rhys factor is 11. That makes the band 0.18 eV wide at half its height in the cold, and 0.27 eV at 300 K. The two states' parabolas cross 0.22 eV up, which is the classical barrier to capture without light. Any error in HSE06's gap passes into these energies. Stiff modes rule the phonons' mean energy, so the Huang–Rhys factor is a lower bound. In our tests in GaN, this method's emission peaks were 0.15 to 0.9 eV too low.", "The charge 0 is stable by only 0.06 eV, which is within this method's error, so it may not be stable at all. Only the nearest neighbours are listed, so longer bonds may be left out.", "The remaining notes are on the crystal's structure and ground state.", "Without spin–orbit coupling, a narrow gap in r²SCAN of a compound of Sb, Te, Hg or Tl can be too wide as well as too narrow."]}, "run_times": {"this_property": ["Our DFT code, r²SCAN single point (3 atoms, 6×6×6 k-mesh): 5 s on 4 vCPUs (AMD EPYC).", "Our DFT code, HSE06 single point with band energies (3 atoms, 6×6×6 k-mesh, bands at 3 k-points): 19 s on 16 vCPUs (AMD EPYC).", "Our DFT code, r²SCAN single point with band energies (3 atoms, 7×7×7 k-mesh, bands at 4 k-points): 5 s on 4 vCPUs (AMD EPYC).", "Our DFT code, r²SCAN DFPT Γ-point phonons, permittivity and Born charges with their ground state (3 atoms, 6×6×6 k-mesh, further k-points of its own for the field's response): 13 s on 4 vCPUs (AMD EPYC).", "pydefect, finite-size charge corrections, 18 runs: 2 to 3 s each on 4 vCPUs (Intel Xeon), summing to 40 s.", "Its runs, timed or not, include those on the perfect crystal, and any on an element, but not those behind its hull of competing phases."]}}